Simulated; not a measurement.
{"formula": "KFeCl3", "space_group": "C2/m", "property": "refractive index and optical absorption", "method": {"name": "r²SCAN+U+rVV10 by independent particles, moved to HSE06's gap, without excitons, local fields, phonons or spin–orbit coupling", "program": "dft", "known_error": "We have no test on magnets, and in our tests on 54 other crystals with direct gaps over 1.2 eV, it missed the refractive index measured below the gap by 3% on average."}, "notes": ["In a magnet one shift for all transitions is crude, and those within an ion's own shell, which colour many such crystals, are missing.", "The onsets share the error of HSE06's gap. In our tests on 44 magnetic insulators of 3d metals, HSE06 missed the measured gap, mostly an edge of absorption, by 0.7 eV on average, and was usually too wide.", "The remaining notes are on the crystal's structure and ground state.", "In our tests on five chlorides and bromides, the gap in r²SCAN with a U was up to 1.5 eV too narrow.", "r²SCAN+U+rVV10 can choose the wrong magnetic order, or give one to a crystal that really has none."], "caution": "Some of these results are doubtful; see the notes after them.", "values": {"refractive_index_at_long_wavelengths": 1.68, "electronic_permittivity": 2.82, "refractive_index_at_589_nm": 1.71, "refractive_index_at_589_nm_by_polarisation": {"at 33° from c": 1.67, "along b": 1.71, "at 32° from a": 1.73}, "birefringence_at_long_wavelengths": 0.054, "birefringence_at_589_nm": 0.06, "abbe_number": 36, "onset_of_direct_absorption_at_1_per_μm_eV": 3.9, "onset_above_band_gap_eV": 0.06, "onset_of_direct_absorption_at_10_per_μm_eV": 5.45, "direct_absorption_at_589_nm_per_μm": 0, "efficiency_of_an_ideal_solar_cell_0.5_μm_thick_by_direct_absorption_percent": 0.1}, "structure": {"cell": {"a": 12.602, "b": 9.549, "c": 4.457, "beta": 89.11}, "sites": [["K", "4i", 0.2175, 0, 0.7472], ["Fe", "4g", 0, 0.3192, 0], ["Cl", "4i", 0.3966, 0, 0.2393], ["Cl", "8j", 0.1275, 0.2026, 0.2535]], "relaxed_in": "r²SCAN+U+rVV10 (U = 2.5 eV on Fe)", "starting_structure": "a calculated one from the Alexandria database"}, "ground_state": {"method": "r²SCAN+U+rVV10", "program": "dft", "energy_above_hull_meV_per_atom": 68, "magnetic_order": "antiferromagnetic"}, "notes_on_the_results": {"notes": ["Every transition is moved up by 0.71 eV, which makes the least direct gap 3.84 eV, as in HSE06. That is also its band gap.", "The transition across r²SCAN+U+rVV10's least direct gap is forbidden or nearly so: its Kane energy 2|p|²/m is under 0.01 eV. No transition at that point up to 3.0 eV higher has a mean Kane energy of 1 eV.", "Some polarisation reaches 1 per μm at 3.89 eV, but from 4.64 to 4.90 eV none does, and only at 4.97 eV do they all. The first polarisation lies at 6° from b and the last at 39° from b, 41° apart. In between, the strongest absorption falls back to 0.00 per μm, at 4.74 eV.", "Up to 11 eV, the mean ε₂, smoothed by 0.1 eV, has peaks of 0.22 at 4.2 eV, 1.7 at 7.3 eV and 3.8 at 9.8 eV.", "A weaker band lies below the main absorption, and the onset at 1 per μm may be either's.", "The remaining notes are on the crystal's structure and ground state.", "The crystal lies 68 meV per atom above another structure of this formula, a measured one (COD 1523981) in space group Pnma."]}, "run_times": {"this_property": ["HSE06 single point with band energies (20 atoms, 12 k-points, bands at 6 k-points, spin-polarised): 99 s on 16 vCPUs (Intel Xeon).", "r²SCAN+U+rVV10 single point with independent-particle optics (20 atoms, 90 k-points, 208 bands, k·p interpolation between the k-points, spin-polarised): 3.1 min on 16 vCPUs (Intel Xeon).", "r²SCAN+U+rVV10 single point with independent-particle optics (20 atoms, 90 k-points, 1 k-point for the optics, 62 empty bands, spin-polarised): 2.8 min on 16 vCPUs (Intel Xeon).", "Together these used 2.0 vCPU-hours."]}}